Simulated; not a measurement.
{"formula": "HfZr3O8", "space_group": "I-42m", "property": "point defect", "of": {"defect": "interstitial Zr"}, "method": {"name": "DD-RSH-CAM supercell at one k-point, with the atoms relaxed from where r²SCAN left them after a search in PBEsol, and corrected for its size, with r²SCAN's changes of energy in a larger supercell of 144 atoms", "program": "VASP 6.6.1, with our DFT code for the band gap and the permittivities, and pydefect 0.10.1 for the correction", "known_error": "This sort of defect wasn't checked systematically, but donors' levels deeper than 0.1 eV were 0.4 eV from measured ones on average, and anion vacancies' 0.2 eV; those tests had no larger supercell and no relaxation in the hybrid."}, "notes": ["Charges from +4 to 0 were calculated, in a supercell of 60 atoms whose images lie 9.6 Å apart. There, at one mean-value k-point, away from Γ, VASP relaxed 18 defect structures with PBEsol, and then, with r²SCAN, the best at each charge that the defect held. A relaxation stops, often at its first step in the second functional, once it is predicted to gain under 4 meV more in the first or 8 meV in the second, and that gain is counted. One that runs out of steps may have up to 50 meV left. The size correction (after Kumagai and Oba) uses a static permittivity of 18 to 86 by axis.", "VASP then relaxed the perfect cell and five of the defect's structures in DD-RSH-CAM, on the same lattice. The perfect cell's atoms moved by up to 0.03 Å, which gained 0.04 eV, and the defect's structures were given the same moves beforehand. The valence-band top is the perfect cell's highest level, moved by r²SCAN's step from its k-point to the true top. The gap of 6.82 eV is DD-RSH-CAM's by our DFT code on r²SCAN's structure, plus the 0.05 eV by which relaxing widened it at the cell's k-point. These values leave out spin–orbit coupling, which hardly changes the ground state's gap. DD-RSH-CAM's share of exact exchange falls from 100% at short range to 20% at long range, which is the inverse of the crystal's electronic permittivity, and is half way between at 0.3 Å. Where a band edge is made of d levels whose shell isn't full, DD-RSH-CAM's gap can be far too wide: by 1 to 3 eV in the monoxides from MnO to NiO (Liu et al., 2020, J. Phys.: Condens. Matter 32, 015502). In our tests it is 0.7 eV too wide in TiO₂, whose shell is empty, and in LiCoO₂, whose cobalt has no moment, it is 6.5 eV where HSE06 gives 4.2.", "Each charge's spin was chosen in PBEsol, at a k-point that splits degenerate levels, so a higher one may be the true one. Only its likeliest places were calculated, so a lower one may have been missed. Only the nearest neighbours are listed, so longer bonds may be left out.", "The remaining notes are on the crystal's structure and ground state.", "The gap in r²SCAN is typically 20 to 30% too narrow, by our tests."], "caution": "Some of these results are doubtful; see the notes after them.", "structure": {"cell": {"a": 5.084, "c": 10.444}, "sites": [["Hf", "2a", 0, 0, 0], ["Zr", "2b", 0, 0, 0.5], ["Zr", "4d", 0, 0.5, 0.25], ["O", "8i", 0.2487, 0.2487, 0.098], ["O", "8i", 0.2501, 0.2501, 0.8487]], "relaxed_in": "r²SCAN", "starting_structure": "an ordered model of a disordered alloy, made by putting other elements into a structure from the Materials Project or the Crystallography Open Database and relaxing it with the learned potential PET-OMat"}, "values": {"host_band_gap_eV": 6.82, "stable_charges": [4, 2, 1, 0], "further_charges_may_be_stable": true, "transition_levels": [{"charges": "+4/+2", "above_valence_band_eV": 4.3, "below_conduction_band_eV": 2.52}, {"charges": "+2/+1", "above_valence_band_eV": 4.88, "below_conduction_band_eV": 1.94}, {"charges": "+1/0", "above_valence_band_eV": 5.04, "below_conduction_band_eV": 1.78}]}, "ground_state": {"method": "r²SCAN", "program": "our DFT code", "energy_above_hull_meV_per_atom": 32, "magnetic_order": "none"}, "notes_on_the_results": {"notes": ["With r²SCAN, VASP also relaxed the states that are stable or nearly so in a larger supercell, of 144 atoms whose images lie 12.0 Å apart, and corrected them likewise. That changed their energies by −0.34 eV at +4, 0.00 eV at +3, +0.14 eV at +2, +0.10 eV at +1 and +0.07 eV at 0. DD-RSH-CAM wasn't run in that cell, and its energies at those charges are given the same changes.", "As the Fermi level rises through the gap, the defect's charge goes from +4 to +2, then +1, then 0. (+4/+2) lies 4.30 eV above the valence-band top and 2.52 eV below the conduction-band bottom. It takes more than one electron at once, but there the charge +3 lies 0.05 eV higher, so near that a negative U isn't shown. (+2/+1) lies 4.88 eV above the valence-band top and 1.94 eV below the conduction-band bottom. (+1/0) lies 5.04 eV above the valence-band top and 1.78 eV below the conduction-band bottom. No negative state was found to be stable in the gap.", "Counting from the valence-band top, the study from r²SCAN's energies, in HSE06's gap of 5.8 eV, has (+4/+2) at 3.63 eV; (+2/+1) at 4.07 eV; (+1/0) at 4.24 eV. That puts (+4/+2) 2.20 eV, (+2/+1) 1.76 eV and (+1/0) 1.58 eV below HSE06's conduction-band bottom.", "At a charge of +4, it has 8 O at 2.05 to 2.31 Å. At a charge of +2, it has 8 O at 2.21 to 2.29 Å. At a charge of +1, with one unpaired electron and 70% of the atoms' spin on two Zr, it has 8 O at 2.21 to 2.32 Å. At a charge of 0, it has 8 O at 2.22 to 2.32 Å.", "The defect's own relaxation in DD-RSH-CAM gained 0.07 eV at +4, 0.05 eV at +3, 0.06 eV at +2, 0.05 eV at +1 and 0.05 eV at 0.", "The following capture's numbers are only for information, and aren't settled, since one of its two states isn't counted as stable. At a charge of +2 the defect can capture a hole from the valence-band top, which frees 4.25 eV. The atoms then move, by 1.5 amu^½ Å in mass-weighted distance, and give 0.66 eV to phonons, so the emission peaks at 3.59 eV. Of that relaxation, 0.32 eV is the correction for the cell's size, mostly for the ions' polarisation beyond it. The motion and its forces are only those within the cell. By the forces that set off that motion, the phonons' mean energy is 67 meV, and so the Huang–Rhys factor is 9.9. That makes the band 0.49 eV wide at half its height in the cold, and 0.53 eV at 300 K. The two states' parabolas cross 4.9 eV up, which is the classical barrier to capture without light. Any error in DD-RSH-CAM's gap passes into these energies. This capture is at the level (+3/+2), 4.25 eV above the valence-band top and 2.57 eV below the conduction-band bottom. That isn't among the levels above, since the state at a charge of +3 misses being stable by 0.05 eV where it comes nearest. In that state, with one unpaired electron and 56% of the atoms' spin on one Zr, it has 8 O at 2.16 to 2.30 Å.", "Where Zr has a partly filled d or f shell, its levels are less sure, since its starting structures and spins are r²SCAN's, and a hybrid too can misplace such a shell. No run was made at a negative charge, since the search stops where PBEsol shows no level of the defect's own for more electrons, so such a state isn't ruled out.", "The charge +1 is stable by only 0.08 eV, which is within this method's error, so it may not be stable at all."]}, "run_times": {"this_property": ["Our DFT code, r²SCAN DFPT permittivity and Born charges with their ground state (12 atoms, 75 k-points, 75-point k-mesh for the density and further k-points of its own for the field's response): 12 s on 4 vCPUs (AMD EPYC).", "Our DFT code, RPA@r²SCAN dielectric matrix at one q-point with its ground state (12 atoms, 9 k-points, 1,212 empty bands, 150 eV screening cutoff): 22 s on 16 vCPUs (AMD EPYC).", "Our DFT code, DD-RSH-CAM single point (12 atoms, 75 k-points): 22 s on 16 vCPUs (AMD EPYC).", "Our DFT code, DD-RSH-CAM's screened stand-in single point with band energies (12 atoms, 75 k-points, bands at 7 k-points): 78 s on 16 vCPUs (AMD EPYC).", "Our DFT code, HSE06 single point with band energies (12 atoms, 75 k-points, bands at 7 k-points): 78 s on 16 vCPUs (AMD EPYC).", "Our DFT code, r²SCAN single point with band energies (12 atoms, 147 k-points, bands at 4 k-points): 10 s on 4 vCPUs (AMD EPYC).", "Our DFT code, r²SCAN DFPT Γ-point phonons, permittivity and Born charges with their ground state (12 atoms, 75 k-points, 75-point k-mesh for the density and further k-points of its own for the field's response): 21 s on 16 vCPUs (AMD EPYC).", "pydefect, finite-size charge corrections, 28 runs: 1 to 3 s each on 4 vCPUs (AMD EPYC), summing to 58 s.", "Its runs, timed or not, include those on the perfect crystal, and the semilocal search for the defect's structures."]}}